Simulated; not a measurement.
{"formula": "Y5Cu2Zn", "space_group": "I4/mcm", "property": "orbital make-up of the electronic states", "method": {"name": "r²SCAN, with Löwdin's projections of the states", "program": "our DFT code", "known_error": "In our tests on 61 crystals, our DFT code and VASP agreed within 0.05 eV on a centre and 1 point on a share nine times in ten, but another choice of orbitals often changes a share by 10 to 60% of itself, and typically moves a centre by 0.1 eV, or by 0.3 for an early metal's d and 0.7 for a metal's p."}, "notes": ["Our DFT code projects the states on free atoms' orbitals, made orthogonal by Löwdin's method, and our own script averages over energy, so counts and shares are approximate.", "A shell's centre is the mean energy of the middle 80% of its filled states, over all its element's atoms, and its marks are the means around their 10% and 90% points. Its count includes its share of the bonds, so a formally empty shell has one too.", "In our tests against measurement (in arXiv:1505.05245 and arXiv:2007.11150), r²SCAN put the d states of Zn and Cd 1.6 to 3.2 eV too high.", "Energies are from the Fermi level, and states are counted down to −12 eV, or −17 for Y 4d and Zn 3d. A shell may have gaps between its marks, so its centre is a mean and needn't be a level. Weight in a distant band can pull a mark far out, and the centre too.", "Densities of states are of both spins, and are converged to about 5%, except beside narrow peaks and in dips. Those at the Fermi level are averaged over about 0.1 eV, so beside a steep edge they take in its tail.", "The rest of the states lies in shells that aren't named, such as most elements' outer s, or in no orbital, as between the atoms. Most metals' empty p shells aren't projected on, so their neighbours' counts and shares take in part of that weight.", "The d shell of Y is wide enough to take in part of the neighbours' states, so its weight in the filled states and at the Fermi level can be too high."], "caution": "The crystal's structure or ground state is in some doubt; see the notes after the results.", "structure": {"cell": {"a": 7.843, "c": 12.75}, "sites": [["Y", "4c", 0, 0, 0], ["Y", "16l", 0.1606, 0.6606, 0.1427], ["Cu", "8h", 0.3746, 0.8746, 0], ["Zn", "4a", 0, 0, 0.25]], "relaxed_in": "r²SCAN", "starting_structure": "a calculated one from the Alexandria database"}, "values": {"filled_shells": {"Y 4d": {"electrons_per_atom": 2.2, "centre_eV": -1.42, "lower_mark_eV": -3.9, "upper_mark_eV": -0.2}, "Cu 3d": {"electrons_per_atom": 9.7, "centre_eV": -3.38, "lower_mark_eV": -3.7, "upper_mark_eV": -3.0}, "Zn 3d": {"electrons_per_atom": 9.9, "centre_eV": -6.98, "lower_mark_eV": -7.0, "upper_mark_eV": -6.9}}, "states_at_the_fermi_level_per_eV_per_atom": 1.15, "mean_states_per_eV_per_atom_in_ranges_from_the_fermi_level": {"−1.5 to 0 eV": 0.77, "−0.3 to 0 eV": 1.0, "0 to 0.3 eV": 1.12, "0 to 1.5 eV": 1.13}, "shares_at_the_fermi_level_percent": {"Y 4d": 77, "Cu 3d": 2, "the rest": 21}, "states_at_the_fermi_level_per_eV_per_atom_of_its_element": {"Y 4d": 1.41, "Cu 3d": 0.098, "Zn 3d": 0.017}}, "ground_state": {"method": "r²SCAN", "program": "our DFT code", "energy_above_hull_meV_per_atom": 49, "magnetic_order": "ferromagnetic", "kind_of_order_is_decided_in_this_method": false}, "notes_on_the_results": {"notes": ["Within 1.5 eV of the Fermi level the density of states, per eV and atom and averaged over about 0.1 eV, is highest (1.51) at +0.85 eV. It stays above half of that from −0.62 to +1.43 eV. Within 1.5 eV of the Fermi level it is lowest (0.36) at −1.35 eV.", "The remaining notes are on the crystal's structure and ground state.", "The magnetic order is undecided, since the lowest states are too close to rank with confidence. DFT often gives a metal weak moments that the real one lacks, so this one's may not be real."]}, "run_times": {"this_property": ["Our DFT code, r²SCAN single point with density of states (16 atoms, 6×6×6 k-mesh, 11×11×11 k-mesh for the density of states, spin-polarised): 3.8 min on 16 vCPUs (Intel Xeon)."]}}